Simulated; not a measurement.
{"formula": "ScNbNi2Sn2", "space_group": "R3m", "property": "elastic stiffness", "method": {"name": "r²SCAN, from the stresses under strains of about 1% with the atoms relaxed, at 0 K", "program": "dft", "known_error": "In our tests of r²SCAN on semiconductors and insulators without moments, the bulk modulus was typically 6% from the measured one (167 crystals), and the shear modulus 4%, mostly too high (57)."}, "notes": ["The constants are the independent ones, in Voigt's notation, with x along a and y in the plane of a and b.", "The first three moduli are a polycrystal's, as Hill's means of Reuss's and Voigt's bounds, and they give the sound speeds and the Debye temperature. The hydrostatic bulk modulus is a single crystal's, in the limit of zero pressure. The minimum conductivity is Cahill's estimate of what vibrations alone would carry in the same solid fully disordered, at high temperature, and isn't the crystal's.", "An elastically stable crystal can still have unstable vibrations.", "The values leave out spin–orbit coupling.", "The remaining notes are on the crystal's structure and ground state.", "In an intermetallic compound, boride, carbide or silicide of a transition metal, the gap in r²SCAN can be too wide as well as too narrow."], "values": {"bulk_modulus_GPa": 129, "shear_modulus_GPa": 77.6, "young_modulus_GPa": 194, "poisson_ratio": 0.25, "elastically_stable": true, "elastic_constants_GPa": {"C11": 232, "C12": 79.0, "C13": 79.4, "C33": 220, "C44": 82.3, "C14": 6.6}, "density_g_per_cm3": 7.48, "hydrostatic_bulk_modulus_GPa": 129, "bulk_modulus_bounds_GPa": [129, 129], "shear_modulus_bounds_GPa": [77.3, 77.9], "universal_anisotropy_index": 0.04, "bulk_over_shear_modulus": 1.66, "young_moduli_along_x_y_z_GPa": [190, 190, 179], "linear_compressibilities_along_x_y_z_per_TPa": [2.52, 2.52, 2.73], "longitudinal_sound_speed_km_per_s": 5.57, "transverse_sound_speed_km_per_s": 3.22, "mean_sound_speed_km_per_s": 3.58, "debye_temperature_K": 404, "minimum_lattice_thermal_conductivity_W_per_m_K": 0.97}, "structure": {"cell": {"a": 4.255, "c": 20.932}, "sites": [["Sc", "3a", 0, 0, 0], ["Nb", "3a", 0, 0, 0.4976], ["Ni", "3a", 0, 0, 0.3787], ["Ni", "3a", 0, 0, 0.8703], ["Sn", "3a", 0, 0, 0.2492], ["Sn", "3a", 0, 0, 0.7491]], "relaxed_in": "r²SCAN", "starting_structure": "a calculated one from the Materials Project"}, "ground_state": {"method": "r²SCAN", "program": "dft", "energy_above_hull_meV_per_atom": 0, "magnetic_order": "none"}, "run_times": {"this_property": ["r²SCAN relaxation in a fixed cell for the elastic constants, 4 runs (6 atoms, 500 k-points): from 18 s (3 steps) to 27 s (4 steps) on 16 vCPUs (AMD EPYC), summing to 89 s."]}}